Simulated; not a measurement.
{"formula": "ZnAl2O4", "space_group": "Fd-3m", "property": "spin–orbit splittings at the band edges", "method": {"name": "r²SCAN with spin–orbit coupling", "program": "dft", "known_error": "In our tests on 11 semiconductors with no atom heavier than tellurium, r²SCAN's split-off energies were typically 5% under the measured ones (in Carrier and Wei, arXiv:cond-mat/0403409), while its gaps are usually too narrow, and its spin splittings have had only one test against measurement (Sakano et al., arXiv:1205.3005)."}, "notes": ["The bands, and so the gap, were made self-consistent with spin–orbit coupling, with no atom moved.", "The crystal has an inversion, which with time reversal keeps every level twofold, so no band's spins are split.", "The remaining notes are on the crystal's structure and ground state.", "The gap in r²SCAN is typically 20 to 30% too narrow, by our tests."], "structure": {"origin_choice": 2, "cell": {"a": 8.079}, "sites": [["Zn", "8a", 0.125, 0.125, 0.125], ["Al", "16d", 0.5, 0.5, 0.5], ["O", "32e", 0.2641, 0.2641, 0.2641]], "relaxed_in": "r²SCAN", "starting_structure": "a measured one from the Crystallography Open Database"}, "values": {"r²SCAN_gap_without_the_coupling_eV": 4.77, "r²SCAN_gap_with_the_coupling_eV": 4.77, "valence_top_at": "Γ", "conduction_bottom_at": "Γ", "valence_split_off_energy_eV": 0.003, "valence_spin_splitting_meV": 0, "valence_spin_splitting_coefficient_α_eV_Å": 0, "conduction_spin_splitting_meV": 0, "conduction_spin_splitting_coefficient_α_eV_Å": 0}, "ground_state": {"method": "r²SCAN", "program": "dft", "energy_above_hull_meV_per_atom": 0, "magnetic_order": "none"}, "notes_on_the_results": {"notes": ["Without the coupling, the valence edge at Γ is a threefold level. The coupling splits it by under 3.0 meV.", "Without the coupling, the conduction edge isn't a threefold level that lies clear of the other bands, so it gets no split-off energy."]}, "run_times": {"this_property": ["r²SCAN+SOC single point with band energies (14 atoms, 4×4×4 k-mesh, with a search for the band edges): 19 s on 16 vCPUs (Intel Xeon)."]}}